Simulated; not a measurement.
{"step": "Al(CH3CH(CH2)CH3)3* + TiBr4* → Al(CH3CH(CH2)CH3)3Br* + TiBr3*", "abbreviations": {"CH3CH(CH2)CH3": "isobutyl, C4H9"}, "face": "Al₃Ti(110)", "about": "Part of a network of reactions for the thermal atomic layer deposition of Al3Ti on itself. The slab was cut from the crystal at rev-vdW-DF2's lattice (a = 3.833, c = 8.610 Å), and is 8.1 Å thick, with its lowest 57% of atoms held and Al outermost. In rev-vdW-DF2 it had the lowest surface energy of 23 endings of 9 low-index faces that aren't polar, each in its smallest cell, at chemical potentials midway between those of the film's equilibria with its two neighbouring solids. In rev-vdW-DF2's tests of this slab with Cl, CO and an adatom, a finer k-mesh than the energies' moved an energy of adsorption by up to 0.03 eV (1.9%), a wider cell (where the site was the same) by 0.007 eV (0.5%), and more held layers by 0.07 eV (4.5%), where the percentages are of those energies' mean size.", "method": "Plane-wave PAW DFT in our DFT code. rev-vdW-DF2 made the structures and vibrations, from starts that learned potentials proposed, and r²SCAN+rVV10, optB88-vdW and RPBE are single points on those structures. optB88-vdW is close kin to rev-vdW-DF2, so their agreement shows little, and RPBE has no dispersion, so it binds large fragments too weakly. A star marks what is adsorbed. Each fragment is alone in its cell on a clean face, where a film that grows is crowded and rough. Energies are electronic, with no zero-point energy unless they say so. The slab is Al88Ti24, with its lowest 64 atoms held, in a cell of 1.87 nm² by 30 Å, with a dipole correction. Its k-mesh is 2×2 shifted for structures and 2×2 shifted for energies, which are extrapolated from a Gaussian smearing of 0.2 eV. Each energy had a search for lower electronic states. rev-vdW-DF2's also tested for a magnet, and the other methods have spin only where it found one. Wavenumbers are with the slab held still, so by the reduced mass the stretch of a bond to one of its atoms is too low, by up to about half where that atom is much the lighter. Reactants and products are each at their lowest found, and apart, from runs that aren't among those timed here. For a metal complex that any cycle doses, a whole silane, H2, O2, O3 and N2O, that is only among the forms in which it lands from the gas. Atoms count as bonded within 1.22 times the sum of their covalent radii plus 0.1 Å, and hollows of different stacking aren't told apart.", "search": "The learned potential PET-MAD began 18 scans and 40 guesses with the bonds half made, and refined the lowest, which it also tried at 24 other places. Another learned potential climbed from 32 copies of the lowest tops. DFT tried 1 of the lowest paths, and a lower one may exist. Moves between sites and conformers are taken to be faster than the step. One calculator jumped between all these structures, which is the likely cause of any warning on its trajectory's energy.", "known_errors": ["Against 15 barriers of small molecules on Ru, Rh, Ir and NiAl, derived from measurements (three are those of functionals that match molecular beams, one of them RPBE), the mean absolute error was 0.41 eV (46% of the mean size) in rev-vdW-DF2, 0.50 (55%) in r²SCAN+rVV10, 0.35 (39%) in optB88-vdW and 0.16 (18%) in RPBE. On average rev-vdW-DF2 put the 7 from the gas 0.56 eV (77%) too low, the 5 splittings on the surface 0.29 eV (31%) too low and the 3 recombinations 0.28 eV (22%) too high. In rev-vdW-DF2, 29 differences between them of over 0.2 eV (0.87 on average) were 58% off, and 86% had the right sign. So rev-vdW-DF2 missed our pass mark (0.2 eV and 25%, with differences under 50% off and 85% right in sign). RPBE met it. Trends between faces are barely tested. No measured case had a halogen, a precursor or a large ligand, or was on Mo or a silicide.", "In all 26 whole reactions that were checked against tabulated enthalpies (of metal halides, carbonyls and RuO₄), all four methods put the way from the gaseous precursor to the film too far uphill, by a mean 1.6 to 1.9 eV a molecule (47% to 57% of the mean size). Their spread doesn't show this error, and how it's shared among the steps is unknown.", "A random 162 steps were searched again on PET-MAD alone, about three times as hard and from another seed. In rev-vdW-DF2 its top was over 0.1 eV lower (about 14% of a typical barrier) in 24, and that much higher in 11. Only 10 of the lower ones were converged saddles that lead to the products, and those were at most 0.5 eV lower.", "As a test of the program alone, VASP made r²SCAN+rVV10 single points on the same structures for 1099 steps of smaller fragments without spin. Its barriers differed from our DFT code's by a mean 0.004 eV (0.6% of their mean size), and by at most 0.03."], "outcome": "The top is a saddle that was converged on DFT's forces, with a negative curvature along its mode. DFT relaxations from its two sides gave the structures before and after it. Those could stop at 0.05 eV/Å, so either may be a shelf and no true minimum.", "top_above_the_reactants_eV": {"rev-vdW-DF2": 0.58, "r²SCAN+rVV10": 0.61, "optB88-vdW": 0.44, "RPBE": 0.06, "range": "0.55 eV, 130% of their mean size (0.17 eV without RPBE)"}, "reaction_energy_eV": {"rev-vdW-DF2": 0.19, "r²SCAN+rVV10": 0.18, "optB88-vdW": 0.07, "RPBE": -0.23, "range": "0.42 eV, 251% of their mean size (0.12 eV without RPBE)", "signs": "differ, but only by RPBE's"}, "rates": {"about": "By transition-state theory, at kT/h over the highest in free energy of the top and the two sides, with no tunnelling, diffusion or count of equivalent paths. Where two fragments meet, a constant is per site, and is to be multiplied by both coverages. The adsorbate's atoms vibrate harmonically on a rigid slab, with imaginary modes and those under 50 cm⁻¹ raised to that, which understates the entropy of what is loosely bound.", "°C": [200, 300, 400], "forward": {"rev-vdW-DF2_zero_point_change_to_the_top_eV": -0.01, "rev-vdW-DF2_prefactor_over_the_top_at_300_°C_per_s": "2.8e+13", "log10_rate_constant_per_s": {"rev-vdW-DF2": [7.3, 8.4, 9.2], "r²SCAN+rVV10": [7.0, 8.2, 9.0], "optB88-vdW": [8.9, 9.7, 10.3], "RPBE": [12.9, 13.0, 13.1], "range": [5.9, 4.8, 4.1], "range_without_RPBE": [1.9, 1.5, 1.3]}}, "backward": {"rev-vdW-DF2_zero_point_change_to_the_top_eV": 0.02, "rev-vdW-DF2_prefactor_over_the_top_at_300_°C_per_s": "3.2e+12", "log10_rate_constant_per_s": {"rev-vdW-DF2": [8.0, 8.8, 9.4], "r²SCAN+rVV10": [7.6, 8.5, 9.1], "optB88-vdW": [8.3, 9.0, 9.5], "RPBE": [9.1, 9.7, 10.2], "range": [1.5, 1.2, 1.1], "range_without_RPBE": [0.7, 0.5, 0.4]}}}, "in_rev-vdW-DF2": {"apart": {"Al(CH3CH(CH2)CH3)3*": "Al to 2 Al; C to 1 Al", "TiBr4*": "Ti to 4 Al and 1 Ti; Br to 1 Al (×4)", "Al(CH3CH(CH2)CH3)3Br*": "Br to 1 Al", "TiBr3*": "Ti to 4 Al and 1 Ti; Br to 1 Al (×3)"}, "along_the_path": {"before": {"eV_against_the_top_on_the_structures_mesh": -0.19, "parting_Ti41–Br43_Å": 2.63, "forming_Al1–Br43_Å": 3.25, "bonded": "Ti to 4 Al and 1 Ti; Br to 1 Al (×4)"}, "top": {"eV_against_the_top_on_the_structures_mesh": 0.0, "parting_Ti41–Br43_Å": 3.34, "forming_Al1–Br43_Å": 2.87, "bonded": "Ti to 4 Al and 1 Ti; Br to 1 Al (×3); Br to 2 Al"}, "after": {"eV_against_the_top_on_the_structures_mesh": -0.11, "parting_Ti41–Br43_Å": 4.29, "forming_Al1–Br43_Å": 2.67, "bonded": "Ti to 4 Al and 1 Ti; Br to 1 Al (×4)"}}, "at_the_top": {"bonds_to_the_slab_Å": {"Ti41–Ti(s)": [2.74], "Ti41–Al(s)": [2.95, 2.99, 3.01, 3.03], "Br42–Al(s)": [2.58], "Br43–Al(s)": [2.67, 2.73], "Br44–Al(s)": [2.55], "Br45–Al(s)": [2.56]}, "own_bonds_Å": {"Al1–C2": 1.99, "C2–C5": 1.54, "C5–C7": 1.53, "C5–C11": 1.53, "Al1–C15": 1.99, "C15–C18": 1.54, "C18–C20": 1.53, "C18–C24": 1.53, "Al1–C28": 2.01, "C28–C31": 1.54, "C31–C33": 1.53, "C31–C37": 1.53, "Ti41–Br42": 2.53, "Al1–Br43": 2.87, "Ti41–Br44": 2.58, "Ti41–Br45": 2.57}, "bader_charge_e": -1.78, "bader_charges_e": {"Al1": 2.22, "C2": -0.66, "C5": 0.09, "C7": 0.03, "C11": 0.02, "C15": -0.67, "C18": 0.08, "C20": 0.01, "C24": 0.02, "C28": -0.66, "C31": 0.09, "C33": 0.01, "C37": 0.02, "Ti41": 1.13, "Br42": -0.68, "Br43": -0.78, "Br44": -0.7, "Br45": -0.68}, "work_function_eV": {"clean": 4.31, "with_it": 4.62}, "d_band_centre_of_the_bonded_atoms_when_clean_eV": 1.23, "moment_of_the_cell_μB": 0.33, "largest_move_of_a_slab_atom_Å": 0.11, "wavenumbers_cm-1": "41i 27 32 39 41 43 45 52 57 58 63 68 71 72 80 83 89 91 95 100 104 107 112 117 119 123 131 174 194 205 214 236 239 245 247 258 266 268 277 296 335 347 375 379 391 405 416 420 556 602 619 636 670 709 796 804 808 891 897 902 926 927 932 934 935 941 984 998 1002 1015 1047 1055 1133 1140 1142 1146 1159 1163 1183 1185 1194 1296 1297 1302 1304 1306 1311 1339 1340 1348 1357 1363 1367 1382 1386 1389 1424 1426 1432 1432 1434 1440 1442 1444 1449 1451 1452 1454 2825 2835 2871 2874 2878 2890 2899 2900 2903 2911 2914 2917 2922 2924 2928 2960 2961 2966 2977 2982 2982 2986 2986 2995 2995 2996 2998", "structure_Å": "Al1 0.00 0.00 4.41; C2 1.46 0.94 5.38; H3 2.30 0.23 5.47; H4 1.83 1.75 4.72; C5 1.18 1.53 6.78; H6 0.38 2.29 6.69; C7 2.42 2.24 7.35; H8 2.76 3.03 6.67; H9 3.25 1.52 7.46; H10 2.22 2.68 8.33; C11 0.70 0.45 7.75; H12 1.46 -0.35 7.85; H13 -0.23 -0.03 7.41; H14 0.51 0.86 8.76; C15 -0.29 -1.94 4.74; H16 0.72 -2.35 4.90; H17 -0.81 -2.08 5.70; C18 -1.01 -2.78 3.66; H19 -0.62 -2.48 2.66; C20 -2.52 -2.53 3.67; H21 -2.95 -2.77 4.65; H22 -3.04 -3.15 2.92; H23 -2.76 -1.47 3.44; C24 -0.73 -4.28 3.82; H25 -1.24 -4.87 3.05; H26 -1.08 -4.63 4.81; H27 0.35 -4.48 3.76; C28 -1.38 1.05 3.41; H29 -0.93 2.00 3.07; H30 -1.65 0.49 2.49; C31 -2.67 1.37 4.20; H32 -3.15 0.41 4.48; C33 -3.69 2.16 3.38; H34 -3.26 3.14 3.09; H35 -3.96 1.63 2.46; H36 -4.61 2.35 3.94; C37 -2.35 2.12 5.50; H38 -1.80 3.05 5.29; H39 -3.27 2.39 6.05; H40 -1.73 1.51 6.18; Ti41 5.12 -0.59 1.54; Br42 4.81 1.71 2.53; Br43 1.87 -0.48 2.29; Br44 4.74 -2.90 2.62; Br45 7.49 -0.63 2.51; Ti(s) 5.17 -0.65 -1.20; Al(s) 7.60 0.16 0.07; Al(s) 2.75 -1.52 -0.07; Al(s) 5.44 1.93 0.04; Al(s) 4.91 -3.24 0.09; Al(s) 0.64 0.23 0.02"}}, "notes": ["Whatever has over nine atoms other than H is in a wider cell than the rest. Each energy is taken against its own cell's clean slab."], "doubts": ["Some of these results are doubtful; see the notes after them."], "notes_on_the_results": {"doubts": ["TiBr4* has a moment in r²SCAN+rVV10 that differs from rev-vdW-DF2's by over 2 μB, so that energy may include the slab's own magnetism.", "TiBr4* had the program's warning on its electronic state: unconfirmed state.", "TiBr3* has a moment in r²SCAN+rVV10 that differs from rev-vdW-DF2's by over 2 μB, so that energy may include the slab's own magnetism.", "TiBr3* had the program's warning on its electronic state: unconfirmed state.", "The top has a moment in r²SCAN+rVV10 that differs from rev-vdW-DF2's by over 2 μB, so that energy may include the slab's own magnetism.", "The top had the program's warning on its electronic state: unconfirmed state."]}, "run_times": ["a search for a fragment's poses with the learned potential PET-MAD (152 atoms): 2,064 s on 16 vCPUs (AMD EPYC).", "a search for a step's saddles with the learned potential PET-MAD (157 atoms): 2,723 s on 16 vCPUs (AMD EPYC).", "rev-vdW-DF2 search for a saddle and its ends in our DFT code, with the learned potential PET-MAD choosing the steps (157 atoms): 2,917 s on 16 vCPUs (Intel Xeon).", "rev-vdW-DF2 relaxation of a slab in our DFT code (112 atoms): 39 s on 16 vCPUs (AMD EPYC).", "rev-vdW-DF2 single point on a slab in our DFT code, with a search for lower electronic states, 3 runs (112 to 157 atoms): 28 to 341 s each on 16 vCPUs (AMD EPYC).", "r²SCAN+rVV10 single point on a slab in our DFT code, with a search for lower electronic states, 2 runs (112 to 157 atoms): 76 to 1,294 s each on 16 vCPUs (AMD EPYC).", "optB88-vdW single point on a slab in our DFT code, with a search for lower electronic states, 2 runs (112 to 157 atoms): 32 to 302 s each on 16 vCPUs (AMD EPYC, Intel Xeon).", "RPBE single point on a slab in our DFT code, with a search for lower electronic states, 2 runs (112 to 157 atoms): 31 to 164 s each on 16 vCPUs (AMD EPYC).", "searches for saddles and their ends with a learned potential, and not DFT (157 atoms): 36 s on one shared H100.", "rev-vdW-DF2 force constants of an adsorbate by finite differences in our DFT code, 8 runs (157 atoms): 1,154 to 4,716 s each on 16 vCPUs (AMD EPYC, Intel Xeon)."]}